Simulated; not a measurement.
{"formula": "Zn3Fe4Mo6O24", "space_group": "P-1", "property": "band gap and magnetic moments under pressure", "method": {"name": "r²SCAN+U (U = 2.5 eV on Fe and 2.7 eV on Mo), from cells of slightly less and more volume with the shape and atoms relaxed, at 0 K", "program": "dft", "known_error": "In our tests of r²SCAN on nine mostly stiff crystals without moments, the gap's dE/d ln V was on average 1.0 eV from the measured one and its dE/dP 7 meV per GPa, though a soft crystal's error per GPa can be many times that, and those tests say nothing of a magnet's slopes."}, "notes": ["The remaining notes are on the crystal's structure and ground state.", "The gap in r²SCAN+U may be too narrow, but a U on Mo or W can also open a gap in a crystal that is really a metal.", "r²SCAN+U can choose the wrong magnetic order, or give one to a crystal that really has none."], "caution": "Some of these results are doubtful; see the notes after them.", "values": {"gap_slope_with_pressure_meV_per_GPa": null, "gap_slope_with_log_volume_eV": null, "least_direct_gap_slope_with_log_volume_eV": null, "log_moment_slope_with_log_volume": null, "hydrostatic_bulk_modulus_GPa": null}, "structure": {"cell": {"a": 7.084, "b": 8.053, "c": 9.981, "alpha": 102.99, "beta": 104.14, "gamma": 103.19}, "sites": [["Zn", "1a", 0, 0, 0], ["Zn", "2i", 0.2814, 0.7815, 0.2753], ["Fe", "2i", 0.0539, 0.7249, 0.5056], ["Fe", "2i", 0.3764, 0.4473, 0.1084], ["Mo", "2i", 0.1032, 0.5907, 0.8299], ["Mo", "2i", 0.2258, 0.1727, 0.7803], ["Mo", "2i", 0.4026, 0.2271, 0.3929], ["O", "2i", 0.0118, 0.2554, 0.6965], ["O", "2i", 0.0752, 0.5768, 0.6462], ["O", "2i", 0.1315, 0.8124, 0.9185], ["O", "2i", 0.1276, 0.5268, 0.1462], ["O", "2i", 0.1691, 0.9589, 0.6593], ["O", "2i", 0.206, 0.1933, 0.969], ["O", "2i", 0.2373, 0.2696, 0.4903], ["O", "2i", 0.2799, 0.0167, 0.2545], ["O", "2i", 0.3246, 0.5294, 0.9097], ["O", "2i", 0.3631, 0.769, 0.4814], ["O", "2i", 0.4438, 0.3859, 0.3011], ["O", "2i", 0.4953, 0.2751, 0.7959]], "relaxed_in": "r²SCAN+U (U = 2.5 eV on Fe and 2.7 eV on Mo)", "starting_structure": "a calculated one from the Materials Project"}, "ground_state": {"method": "r²SCAN+U", "program": "dft", "energy_above_hull_meV_per_atom": 87, "band_gap_eV": 1.21, "magnetic_order": "ferrimagnetic", "kind_of_order_is_decided_in_this_method": false}, "notes_on_the_results": {"notes": ["Under pressure the structure rearranges, with atoms moving by up to 0.19 Å, so the numbers that follow may be far off, and don't count as results. With 2% less and more volume (steps of 0.02 in ln V), and the shape and atoms relaxed, in the same magnetic order, the pressure changes by +0.82 and −1.10 GPa, which is a bulk modulus of 47.9 GPa. Each 1% of volume changes a by −0.10%, b by 0.44% and c by 0.68%, and the angles too. The r²SCAN+U gap changes by −7 meV when squeezed and by −3 meV when stretched. Those make no single slope. The squeezed side alone gives a dE/d ln V of 0.33 eV and the stretched side −0.17, and neither counts as a result. The least direct gap changes by +2 meV when squeezed and by −13 meV when stretched. Those make no single slope. The squeezed side alone gives a dE/d ln V of −0.10 eV and the stretched side −0.64, and neither counts as a result. The integral of the spin density's size, which is 0.48 μB per atom, changes by −0.14% when squeezed and by +0.13% when stretched, so d ln m/d ln V is 0.07. The net moment doesn't change.", "The remaining notes are on the crystal's structure and ground state.", "Started from a learned potential's guess instead, DFT relaxes the crystal into another form, with space group P-1 and 13.06 Å³ per atom, which is 13 meV per atom lower, and which the energy above the hull doesn't count.", "The magnetic order is undecided, since the lowest states are too close to rank with confidence.", "The gap depends on the order: in r²SCAN+U and on the same k-points, another state, with opposed spins and no net moment, has a gap that is 0.05 eV wider."]}, "run_times": {"this_property": ["r²SCAN+U relaxation in a fixed cell, 11 runs (37 atoms, 80 k-points, spin-polarised): from 4.8 min (5 steps) to 12 min (9 steps) on 16 vCPUs (Intel Xeon), summing to 1.7 h.", "r²SCAN+U single point with band energies, 3 runs (37 atoms, 80 k-points, spin-polarised): from 62 s to 2.6 min (both of those: bands at 82 k-points) on 16 vCPUs, summing to 6.1 min.", "Together these used 30 vCPU-hours."]}}